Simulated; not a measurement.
{"formula": "Cu2Hg0.75Mn0.25SiS4", "space_group": "Pmn2_1", "property": "random alloy", "of": {"alloy": "Cu2Hg1-xMnxSiS4", "x": 0.25}, "method": {"name": "r²SCAN on a special quasirandom cell of 128 atoms, at 0 K and without the entropy of mixing; the gap is HSE06's without spin–orbit coupling, from that cell's highest filled level to its lowest empty one", "program": "The DFT code, and icet 4.0 for the arrangement", "known_error": "In our tests on 44 magnetic insulators of 3d metals, HSE06 missed the measured gap, mostly an edge of absorption, by 0.7 eV on average, and was usually too wide."}, "notes": ["The gap is that of one small arrangement, whose outermost levels may lie on a few atoms, so it can differ in a larger cell.", "In our tests two codes' mixing energies differed by up to 1.3 meV per atom, which here would be 0.06 eV in the interaction parameter.", "Without a U, r²SCAN's gap in a compound with moments on an open d shell can be several times too narrow, or missing.", "r²SCAN can choose the wrong magnetic order for an end member, or give one to a crystal that really has none.", "Spin–orbit coupling is left out, which may narrow the gap.", "The cell holds only 4 Mn atoms, so it is a rough stand-in for a random alloy.", "The distances are means over each shared site's 4 nearest atoms."], "values": {"band_gap_eV": 1.84, "mixing_energy_meV_per_atom": 1.2, "interaction_parameter_eV_per_shared_site": 0.052, "formation_energy_eV_per_atom": -0.548, "net_spin_moment_μB_per_atom": 0.0, "mean_sizes_of_spin_moments_in_atomic_spheres_μB": {"Mn": 4.2}, "density_g_per_cm3": 4.89, "volume_Å3_per_atom": 19.01, "volume_above_vegards_law_percent": 0.0, "mean_nearest_neighbour_distances_Å": {"Hg–S": 2.57, "Mn–S": 2.44}}, "structure": {"cell": {"a": 7.577, "b": 6.43, "c": 6.242}, "sites": [["Cu", "4b", 0.249, 0.174, 0], [{"Hg": 0.75, "Mn": 0.25}, "2a", 0, 0.3471, 0.4985], ["Si", "2a", 0, 0.6798, 0.0066], ["S", "2a", 0, 0.3573, 0.0961], ["S", "2a", 0, 0.7065, 0.6641], ["S", "4b", 0.2249, 0.8395, 0.135]], "relaxed_in": "r²SCAN", "starting_structure": "one between the relaxed Cu2HgSiS4 and Cu2MnSiS4, both begun in the structure of Cu2HgSiS4, which is a calculated one from the Materials Project"}, "ground_state": {"method": "r²SCAN", "program": "dft", "energy_above_hull_meV_per_atom": 1}, "notes_on_the_results": {"notes": ["The cell's spins were started in the antiferromagnetic order that was found for Cu2MnSiS4. No other start was tried, so a lower state may exist, and a real alloy's spins may be disordered. The mixing energy is taken from each end member's own lowest state, which for Cu2HgSiS4 has no moments.", "The structure is the supercell's average, in Cu2HgSiS4's symmetry, and the atoms lie up to 0.14 Å from its sites. A learned potential took the relaxation's first steps, and DFT finished it.", "The formation energy is relative to fcc Cu, solid Hg, antiferromagnetic δ-Mn (lower in r²SCAN than its usual form), diamond Si and orthorhombic S₈."]}, "run_times": {"this_property": ["r²SCAN single point, 4 runs (16 atoms): from 17 s (36 k-points) to 40 s (192 k-points) on 4 vCPUs (AMD EPYC), summing to 1.8 min.", "r²SCAN relaxation (16 atoms, 72 k-points, 5 steps): 10 s on 16 vCPUs (AMD EPYC).", "r²SCAN single point with band energies (16 atoms, 72 k-points, bands at 95 k-points): 18 s on 16 vCPUs (AMD EPYC).", "r²SCAN single point with band energies (16 atoms, 72 k-points, bands at 4 k-points): 21 s on 4 vCPUs (AMD EPYC).", "r²SCAN+SOC single point with band energies (16 atoms, 36 k-points, bands at 12 k-points): 22 s on 16 vCPUs (AMD EPYC).", "The learned potential PET-OMat, first guess at the structure, which DFT may not use (16 atoms): 7 s on 4 vCPUs (Intel Xeon).", "r²SCAN single point, 12 runs (spin-polarised): from 17 s (16 atoms, 24 k-points, light settings) to 46 s (32 atoms, 12 k-points, light settings) on 4 vCPUs (Intel Xeon), summing to 6.3 min.", "r²SCAN single point, 6 runs (spin-polarised): from 10 s (32 atoms, 16 k-points, light settings) to 8.0 min (128 atoms, 18 k-points) on 16 vCPUs, summing to 9.7 min.", "r²SCAN relaxation, 3 runs (spin-polarised): from 11 s (16 atoms, 36 k-points, 5 steps) to 8.9 min (128 atoms, 12 k-points, 4 steps) on 16 vCPUs (Intel Xeon), summing to 9.3 min.", "r²SCAN single point with band energies, 4 runs (spin-polarised): from 91 s (32 atoms, 80 k-points, bands at 20 k-points) to 34 min (128 atoms, 18 k-points, bands at 76 k-points) on 16 vCPUs (Intel Xeon), summing to 50 min.", "The learned potential PET-OMat, relaxations of the shaken end members, with the choice of their supercell (128 atoms): 44 s on 4 vCPUs (Intel Xeon).", "icet and the learned potential PET-OMat, search for a special quasirandom structure, and its relaxation to start DFT from (128 atoms): 43 s on 4 vCPUs (AMD EPYC).", "HSE06 single point with band energies (128 atoms, 4 k-points, bands at 1 k-point, spin-polarised): 15 min on 32 vCPUs (Intel Xeon).", "Together these used 27 vCPU-hours.", "Of these, the runs added for a random alloy's supercell (methods run: r²SCAN, a learned potential, HSE06) used 27 vCPU-hours.", "A calculation may also rest on runs that weren't added for it.", "Its runs, timed or not, include those on its pure end members."]}}